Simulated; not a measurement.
{"formula": "Y4PdGa3", "space_group": "Pmm2", "property": "orbital make-up of the electronic states", "method": {"name": "r²SCAN, with Löwdin's projections of the states", "program": "our DFT code", "known_error": "In our tests on 61 crystals, our DFT code and VASP agreed within 0.05 eV on a centre and 1 point on a share nine times in ten, but another choice of orbitals often changes a share by 10 to 60% of itself, and typically moves a centre by 0.1 eV, or by 0.3 for an early metal's d and 0.7 for a metal's p."}, "notes": ["Our DFT code projects the states on free atoms' orbitals, made orthogonal by Löwdin's method, and our own script averages over energy, so counts and shares are approximate.", "A shell's centre is the mean energy of the middle 80% of its filled states, over all its element's atoms, and its marks are the means around their 10% and 90% points. Its count includes its share of the bonds, so a formally empty shell has one too.", "Energies are from the Fermi level, and states are counted down to −12 eV, or −17 for Y 4d, Ga 4s and Ga 4p. A shell may have gaps between its marks, so its centre is a mean and needn't be a level. Weight in a distant band can pull a mark far out, and the centre too.", "Densities of states are of both spins, and are converged to about 5%, except beside narrow peaks and in dips. Those at the Fermi level are averaged over about 0.1 eV, so beside a steep edge they take in its tail.", "The rest of the states lies in shells that aren't named, such as most elements' outer s, or in no orbital, as between the atoms. Most metals' empty p shells aren't projected on, so their neighbours' counts and shares take in part of that weight.", "The d shell of Y is wide enough to take in part of the neighbours' states, so its weight in the filled states and at the Fermi level can be too high."], "caution": "The crystal's structure or ground state is in some doubt; see the notes after the results.", "values": {"filled_shells": {"Y 4d": {"electrons_per_atom": 1.9, "centre_eV": -1.67, "lower_mark_eV": -5.3, "upper_mark_eV": -0.2}, "Pd 4d": {"electrons_per_atom": 9.2, "centre_eV": -3.38, "lower_mark_eV": -3.8, "upper_mark_eV": -2.6}, "Ga 4s": {"electrons_per_atom": 1.1, "centre_eV": -6.23, "lower_mark_eV": -8.0, "upper_mark_eV": -2.9}, "Ga 4p": {"electrons_per_atom": 2.5, "centre_eV": -1.79, "lower_mark_eV": -4.9, "upper_mark_eV": -0.3}}, "states_at_the_fermi_level_per_eV_per_atom": 0.74, "mean_states_per_eV_per_atom_in_ranges_from_the_fermi_level": {"−1.5 to 0 eV": 0.74, "−0.3 to 0 eV": 1.01, "0 to 0.3 eV": 0.68, "0 to 1.5 eV": 0.69}, "shares_at_the_fermi_level_percent": {"Y 4d": 61, "Ga 4p": 27, "Pd 4d": 3, "Ga 4s": 1, "the rest": 9}, "states_at_the_fermi_level_per_eV_per_atom_of_its_element": {"Y 4d": 0.9, "Pd 4d": 0.18, "Ga 4s": 0.014, "Ga 4p": 0.53}}, "structure": {"cell": {"a": 4.105, "b": 4.185, "c": 10.96}, "sites": [["Y", "1a", 0, 0, 0], ["Y", "1b", 0, 0.5, 0.2879], ["Y", "1c", 0.5, 0, 0.5087], ["Y", "1d", 0.5, 0.5, 0.7854], ["Pd", "1a", 0, 0, 0.7229], ["Ga", "1b", 0, 0.5, 0.5662], ["Ga", "1c", 0.5, 0, 0.2181], ["Ga", "1d", 0.5, 0.5, 0.0733]], "relaxed_in": "r²SCAN", "starting_structure": "a calculated one from the Alexandria database"}, "ground_state": {"method": "r²SCAN", "program": "our DFT code", "energy_above_hull_meV_per_atom": 49, "magnetic_order": "ferromagnetic", "kind_of_order_is_decided_in_this_method": false}, "notes_on_the_results": {"notes": ["Within 1.5 eV of the Fermi level the density of states, per eV and atom and averaged over about 0.1 eV, is highest (1.12) at −0.25 eV. Within 1.5 eV of the Fermi level it is lowest (0.53) at −1.30 eV.", "The remaining notes are on the crystal's structure and ground state.", "DFT often gives a metal weak moments that the real one lacks, so this one's may not be real."]}, "run_times": {"this_property": ["Our DFT code, r²SCAN single point with density of states, 2 runs (8 atoms, 1,536-point k-mesh for the density of states, spin-polarised): 2.0 min (324 k-points) and 2.5 min (845 k-points) on 16 vCPUs (AMD EPYC)."]}}